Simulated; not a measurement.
{"formula": "AgFe2Mo3O12", "space_group": "P-1", "property": "a calculation that gave no result", "of": {"calculation": "the electrons' response", "settings": {"functional": "hse06"}}, "method": {"name": "the electrons' response in HSE06, for the crystal as relaxed in r²SCAN+U (U = 2.5 eV on Fe and 2.7 eV on Mo)", "program": "dft"}, "notes": ["The remaining notes are on the crystal's structure and ground state.", "In our tests on oxides, the gap in r²SCAN with a U missed measured ones by 0.5 eV on average, and was about as often too wide as too narrow.", "r²SCAN+U can choose the wrong magnetic order, or give one to a crystal that really has none."], "structure": {"cell": {"a": 6.914, "b": 6.946, "c": 10.985, "alpha": 83.5, "beta": 81.46, "gamma": 81.69}, "sites": [["Ag", "2i", 0.0916, 0.352, 0.2831], ["Fe", "2i", 0.2717, 0.2702, 0.6063], ["Fe", "2i", 0.3233, 0.6832, 0.9939], ["Mo", "2i", 0.2063, 0.2197, 0.9523], ["Mo", "2i", 0.2166, 0.7856, 0.3166], ["Mo", "2i", 0.3979, 0.7386, 0.6455], ["O", "2i", 0.0066, 0.717, 0.4193], ["O", "2i", 0.0313, 0.7073, 0.9709], ["O", "2i", 0.1726, 0.0301, 0.2644], ["O", "2i", 0.2026, 0.2367, 0.79], ["O", "2i", 0.2394, 0.5622, 0.6266], ["O", "2i", 0.2503, 0.6413, 0.1901], ["O", "2i", 0.2873, 0.9793, 1.0011], ["O", "2i", 0.2986, 0.9802, 0.5988], ["O", "2i", 0.3493, 0.3197, 0.4217], ["O", "2i", 0.3759, 0.3725, 0.987], ["O", "2i", 0.4045, 0.7267, 0.8026], ["O", "2i", 0.4358, 0.7459, 0.3911]], "relaxed_in": "r²SCAN+U (U = 2.5 eV on Fe and 2.7 eV on Mo)", "starting_structure": "a calculated one from the Materials Project"}, "ground_state": {"method": "r²SCAN+U", "program": "dft", "energy_above_hull_meV_per_atom": 19, "magnetic_order": "antiferromagnetic"}, "notes_on_the_results": {"notes": ["It was stopped before it finished."]}, "run_times": {"this_calculation": ["HSE06 single point, unfinished (72 atoms, 12 k-points, spin-polarised): 7.5 h on 16 vCPUs (AMD EPYC)."]}}